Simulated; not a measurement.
{"formula": "BaMnS3", "space_group": "C2/c", "property": "magnetic ground state among collinear orders", "method": {"name": "r²SCAN", "program": "dft", "known_error": "On insulators without a U in our tests, it told rightly whether a magnet has a net moment or is an antiferromagnet in 124 of 135, missed measured ordered moments by 0.4 μB on average, and gave an order to 9 of 22 that really have none. Its competing phases and elements may have used any of our builds. Put on one zero, their energies agreed within 0.13 meV per atom in nine of ten, but about one magnetic run in fifty ended in another state."}, "notes": ["The moments are spins alone, and a site's is that within a sphere whose radius is about 0.4 of its atom's shortest bond."], "caution": "Some of these results are doubtful; see the notes after them.", "values": {"magnetic_order": "antiferromagnetic", "kind_of_order_is_decided_in_this_method": true, "net_moment_μB_per_formula_unit": 0.0, "site_moments_μB": {"Mn": [2.91, -2.91]}, "list_of_orders": [{"order": "the ground state's order (spins opposed in all of the Mn–Mn pairs at 2.91 Å, all at 6.70 Å and none at 6.71 Å)", "energy_meV_per_magnetic_atom": -49}, {"order": "spins opposed in all of the Mn–Mn pairs at 2.91 Å, half at 6.70 Å and all at 6.71 Å", "energy_meV_per_magnetic_atom": -47}, {"order": "spins opposed in all of the Mn–Mn pairs at 2.91 Å, none at 6.70 Å and none at 6.71 Å", "energy_meV_per_magnetic_atom": -41}, {"order": "spins opposed in half of the Mn–Mn pairs at 2.91 Å, all at 6.70 Å and none at 6.71 Å", "energy_meV_per_magnetic_atom": -24}, {"order": "parallel spins", "energy_meV_per_magnetic_atom": 0}]}, "structure": {"cell": {"a": 6.718, "b": 11.58, "c": 5.799, "beta": 95.71}, "sites": [["Ba", "4e", 0, 0.3317, 0.25], ["Mn", "4a", 0, 0, 0], ["S", "4e", 0, 0.8402, 0.25], ["S", "8f", 0.2393, 0.0787, 0.2778]], "relaxed_in": "r²SCAN", "starting_structure": "a calculated one from the Open Quantum Materials Database"}, "ground_state": {"method": "r²SCAN", "program": "dft", "energy_above_hull_meV_per_atom": 0}, "notes_on_the_results": {"notes": ["By their coarse meshes of k-points, the list's energies can be several meV off.", "Spins are opposed in all of the Mn–Mn pairs at 2.90 Å. The spins form alternating (011) layers, 2.6 Å apart.", "This is the lowest state found from ten collinear starts. The list's distances and energies, per Mn, are from rougher runs with fewer k-points, on the structure relaxed from parallel spins. With the two compared states relaxed and with the full k-points, this state lies 48 meV per Mn below parallel spins. The list leaves out further states, from −23 up.", "Without a U, the gap in r²SCAN of a compound with moments on an open d shell can be several times too narrow."]}}